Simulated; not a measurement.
{"material": "amorphous SiO₂/largely crystalline HfO₂ with an oxide layer of 75% Ge and 25% Gd", "family": "dipole layers between amorphous silica and largely crystalline hafnia", "design": {"dopant": "Gd", "codopant": "Ge", "share": 75}, "added_cations_1e14_per_cm2": {"Gd": 1.81, "Ge": 5.44}, "method": "Learned potentials made this structure. NEP89 quenched the two films, and PET-MAD relaxed them, and then, with every mass set to 25 u, melted the middle of the stack at 5000 K, held it at 3200 K for 4.5 ps, cooled it to 1400 K in 9 ps and then to 100 K, and relaxed it. r²SCAN in VASP at 420 eV (PAW, Γ point, dipole correction) then relaxed it for up to 12 steps, towards 0.12 eV/Å. Atoms tagged 0 stayed where the potentials put them, and those tagged 2 moved as one body. A threshold shift is the vacuum step of a blank, which is the same stack with a layer of HfO₂, less this stack's. The learned potential is poor for open 4f shells, so it melted Y in place of Gd, and only the DFT relaxation tells the two apart. There Gd is trivalent, with its 4f electrons held in the core, so their levels are left out of the gap. Our DFT code has no PAW file of Eu, Gd or Yb with 4f in the core, so VASP calculated these cells. The undoped ones are our DFT code's.", "check_against_measurements": "This method missed its check: for six elements, differences between mean shifts were 0.32 V off, where 0.25 was allowed and predicting no change gives 0.44. That supports a large change's direction, and not its size. The other quantities are unchecked. Measured with Gd alone, in other stacks: about −0.35 V from a cap of unknown dose, though +0.11 V without the gate's silicon overlayer (Caraveo-Frescas et al., Applied Physics Letters, 2012). No measured shift was compared for Ge.", "limits": "There is no silicon channel, gate metal or fixed charge, and the layer was put at the interface by hand. The potentials have no explicit long-range electrostatics. PET-MAD's energies favour large dipoles more than r²SCAN's do, so it probably exaggerates differences between layers. The slab's free faces can set its gap. The melt's height is fixed by an assumed volume for each oxide, which the added thickness mostly repeats.", "note": "This is one small glass. Its step scatters from glass to glass by 0.6 to 1.2 V, depending on the layer, so only the mean of many is a prediction. A state's shares are of its weight inside VASP's PAW spheres, and another division would give other shares.", "zero_of_the_shifts": "The blank only adds HfO₂ to HfO₂, which should shift nothing, yet its vacuum step lies 0.26 ± 0.05 V from that of the stack with no layer, for an unknown cause. So the zero of these shifts is unsure by about that much, and those from the blank were mostly more negative than the measured ones. This layer's mean shift is negative from the blank and positive from the stack with no layer, so the calculation doesn't show which way it moves a threshold.", "threshold_shift_of_all_cells_V": {"mean": -0.176, "standard_error": 0.08, "cells": 125, "mean_from_the_stack_with_no_layer": 0.092}, "r2SCAN": {"vacuum_step_hafnia_less_silica_eV": -1.246, "slab_gap_eV": 3.91, "highest_filled_state_shares": {"O": 0.95, "Si": 0.0, "Hf": 0.05, "Ge": 0.0, "Gd": 0.0}, "lowest_empty_state_shares": {"O": 0.34, "Si": 0.01, "Hf": 0.28, "Ge": 0.34, "Gd": 0.04}, "threshold_shift_V": -0.339, "largest_force_left_eV_per_angstrom": 0.112, "dopants": {"Gd": {"effective_coordination_number": 3.92, "oxygen_bond_angstrom": 2.23, "share_of_its_oxygens_on_Si": 0.5, "share_of_its_oxygens_on_Hf": 0.5}, "Ge": {"effective_coordination_number": 4.5, "oxygen_bond_angstrom": 1.809, "share_of_its_oxygens_on_Si": 0.38, "share_of_its_oxygens_on_Hf": 0.58}}, "Si_O_Si_bridges": 40, "oxygens_on_one_Si": 16, "O_O_bonds": 0}, "structure_from_the_learned_potentials": {"cell_angstrom": [10.5, 10.5, 29.0], "elements": "O O Si O O O O Si O O O Si O O O Si O Si Si O O O O O O O Si O Si Si O O O Si O O Si O Si O Si O O O O Si O O Si O Si O O O O Si O O Si O O Si Si O O Si Si O Si Si O O O Hf O Hf O Hf Hf Hf Hf Hf O O O O O Hf O O O O O O O Hf O Hf O Hf O Hf O O Hf O Hf O Hf O O O Hf O O O O Hf O O O O O Hf O Hf Hf O O O Hf O Hf O O O O Hf O Hf O O O O Ge O O O O Gd Gd Ge O O Ge O O O Ge O Ge O O Ge O O O", "tags": "01110110011110011111010011011001010100000110011000001100011110110000110111122212122222121112121122212221112212111122212212121121121111112222212111111111111111111111111", "positions_angstrom": [[8.967, 6.445, 8.163], [9.15, 0.879, 12.387], [2.489, 2.691, 11.573], [5.174, 6.567, 9.802], [9.405, 0.626, 8.049], [0.245, 9.453, 12.041], [8.637, 4.836, 10.014], [9.169, 3.607, 6.294], [5.308, 5.463, 5.335], [3.224, 5.397, 15.37], [5.39, 3.632, 14.939], [7.1, 9.982, 15.247], [2.589, 7.361, 10.922], [7.286, 8.563, 7.927], [1.901, 3.538, 7.576], [0.182, 0.552, 11.82], [8.193, 10.335, 10.209], [2.045, 4.327, 8.986], [9.585, 10.297, 9.384], [2.863, 9.645, 9.767], [4.008, 9.13, 7.416], [3.612, 4.742, 9.136], [6.119, 5.39, 7.768], [0.86, 5.498, 8.836], [5.085, 8.82, 10.894], [6.294, 1.076, 11.297], [3.455, 10.267, 8.411], [8.421, 2.456, 10.656], [3.454, 8.774, 11.008], [6.698, 5.622, 6.216], [3.082, 10.198, 5.254], [0.216, 0.613, 10.185], [2.336, 0.606, 7.587], [7.946, 1.041, 11.251], [7.866, 4.524, 5.869], [1.384, 1.627, 12.228], [9.377, 0.523, 6.422], [7.292, 7.122, 5.86], [1.704, 3.716, 5.973], [3.676, 7.601, 5.12], [1.979, 0.696, 5.993], [2.814, 9.191, 12.449], [6.093, 6.868, 12.249], [3.804, 6.419, 7.3], [4.608, 0.813, 8.934], [1.005, 8.757, 15.211], [6.153, 3.03, 9.595], [8.884, 2.026, 5.97], [8.414, 7.812, 8.837], [9.402, 3.874, 7.879], [4.685, 5.792, 8.491], [0.396, 0.261, 5.845], [1.748, 3.438, 10.316], [2.939, 3.679, 12.808], [2.661, 4.949, 5.411], [9.754, 5.168, 8.784], [0.123, 4.007, 5.612], [0.193, 6.681, 11.875], [7.474, 3.736, 10.45], [6.691, 4.22, 11.783], [7.576, 7.621, 10.237], [7.172, 8.71, 6.293], [10.2, 6.44, 13.408], [3.933, 2.135, 11.042], [8.358, 9.813, 5.924], [4.127, 9.036, 5.799], [3.829, 6.07, 5.717], [2.122, 2.226, 5.417], [6.058, 7.526, 10.74], [5.26, 1.742, 10.155], [5.762, 9.239, 5.627], [9.753, 8.712, 9.061], [7.493, 1.699, 19.812], [5.269, 5.316, 16.287], [0.833, 10.302, 14.924], [3.855, 9.389, 22.345], [0.354, 5.508, 23.825], [2.102, 1.553, 23.448], [4.268, 8.354, 18.798], [7.35, 4.145, 22.355], [5.454, 5.371, 19.607], [2.103, 6.805, 23.453], [9.093, 5.556, 21.873], [7.355, 7.953, 23.88], [9.091, 0.305, 21.862], [0.353, 7.951, 23.876], [3.527, 1.506, 19.347], [0.353, 4.142, 22.35], [9.089, 9.806, 18.128], [0.541, 6.817, 19.835], [7.43, 9.694, 20.193], [5.606, 8.275, 22.064], [3.759, 6.72, 19.865], [2.102, 5.554, 21.87], [1.671, 6.423, 17.66], [0.288, 8.353, 18.384], [7.35, 2.7, 23.877], [7.352, 9.391, 22.345], [9.099, 3.029, 22.061], [9.287, 5.746, 19.796], [9.102, 8.275, 22.061], [0.352, 9.39, 22.346], [7.347, 0.258, 23.819], [0.403, 4.338, 20.244], [7.38, 8.686, 18.334], [0.249, 9.561, 20.208], [9.098, 1.554, 23.447], [5.601, 3.028, 22.064], [1.997, 0.162, 19.615], [5.604, 5.557, 21.871], [2.325, 8.801, 18.602], [9.424, 4.343, 18.345], [10.213, 0.755, 16.325], [6.6, 4.989, 17.7], [3.854, 0.255, 23.818], [2.104, 3.026, 22.058], [0.353, 2.698, 23.87], [9.186, 0.515, 19.745], [5.6, 0.306, 21.86], [3.853, 7.95, 23.875], [7.388, 4.632, 20.152], [2.103, 8.276, 22.061], [8.86, 7.29, 18.632], [5.604, 6.804, 23.458], [3.939, 9.742, 20.287], [7.588, 3.211, 18.393], [5.601, 1.551, 23.448], [3.982, 2.294, 16.74], [3.735, 4.208, 20.253], [0.345, 0.258, 23.818], [5.578, 0.807, 19.815], [0.419, 2.456, 15.79], [2.153, 5.52, 19.553], [1.874, 3.586, 18.309], [0.688, 7.741, 13.932], [9.414, 1.967, 18.125], [7.35, 5.508, 23.835], [9.102, 6.806, 23.457], [3.85, 2.698, 23.877], [3.853, 4.142, 22.352], [2.1, 0.303, 21.865], [5.591, 9.942, 18.351], [3.853, 5.508, 23.827], [0.975, 0.203, 17.87], [2.782, 6.8, 16.371], [8.471, 0.288, 15.414], [0.483, 1.693, 20.03], [8.642, 6.748, 13.675], [6.995, 2.341, 16.76], [1.66, 3.757, 14.748], [5.101, 4.695, 12.981], [1.336, 8.078, 12.078], [4.066, 4.787, 17.967], [5.532, 2.842, 19.014], [0.24, 3.057, 18.867], [6.086, 7.286, 19.149], [6.07, 6.218, 14.662], [4.418, 7.152, 16.996], [7.024, 7.348, 13.709], [6.968, 9.068, 13.85], [3.761, 3.03, 18.429], [5.8, 0.536, 15.124], [2.534, 8.299, 15.539], [5.529, 2.084, 15.887], [6.988, 8.835, 16.397], [0.034, 8.295, 16.404], [0.219, 5.129, 14.12]]}, "structure_after_r2SCAN": {"cell_angstrom": [10.5, 10.5, 29.0], "elements": "O O Si O O O O Si O O O Si O O O Si O Si Si O O O O O O O Si O Si Si O O O Si O O Si O Si O Si O O O O Si O O Si O Si O O O O Si O O Si O O Si Si O O Si Si O Si Si O O O Hf O Hf O Hf Hf Hf Hf Hf O O O O O Hf O O O O O O O Hf O Hf O Hf O Hf O O Hf O Hf O Hf O O O Hf O O O O Hf O O O O O Hf O Hf Hf O O O Hf O Hf O O O O Hf O Hf O O O O Ge O O O O Gd Gd Ge O O Ge O O O Ge O Ge O O Ge O O O", "tags": "01110110011110011111010011011001010100000110011000001100011110110000110111122212122222121112121122212221112212111122212212121121121111112222212111111111111111111111111", "positions_angstrom": [[8.967, 6.445, 8.163], [9.175, 0.905, 12.361], [2.511, 2.663, 11.559], [5.186, 6.558, 9.804], [9.405, 0.626, 8.049], [0.241, 9.427, 12.097], [8.651, 4.832, 10.016], [9.169, 3.607, 6.294], [5.308, 5.463, 5.335], [3.42, 5.201, 15.378], [5.547, 3.457, 14.962], [7.292, 9.788, 15.287], [2.598, 7.342, 10.926], [7.286, 8.563, 7.927], [1.901, 3.538, 7.576], [0.206, 0.518, 11.821], [8.231, 10.303, 10.213], [2.043, 4.325, 8.987], [9.613, 10.275, 9.368], [2.892, 9.63, 9.773], [4.008, 9.13, 7.416], [3.611, 4.741, 9.13], [6.119, 5.39, 7.768], [0.86, 5.498, 8.836], [5.096, 8.781, 10.944], [6.326, 1.075, 11.268], [3.455, 10.267, 8.411], [8.452, 2.422, 10.556], [3.464, 8.756, 11.023], [6.698, 5.622, 6.216], [3.082, 10.198, 5.254], [0.26, 0.549, 10.185], [2.336, 0.606, 7.587], [7.977, 1.035, 11.219], [7.866, 4.524, 5.869], [1.415, 1.591, 12.217], [9.377, 0.523, 6.422], [7.292, 7.122, 5.86], [1.704, 3.716, 5.973], [3.676, 7.601, 5.12], [1.979, 0.696, 5.993], [2.816, 9.17, 12.461], [6.141, 6.801, 12.259], [3.804, 6.419, 7.3], [4.608, 0.813, 8.934], [1.175, 8.566, 15.219], [6.163, 3.032, 9.569], [8.884, 2.026, 5.97], [8.414, 7.812, 8.837], [9.402, 3.874, 7.879], [4.685, 5.792, 8.491], [0.396, 0.261, 5.845], [1.764, 3.424, 10.316], [2.978, 3.623, 12.807], [2.661, 4.949, 5.411], [9.754, 5.168, 8.784], [0.123, 4.007, 5.612], [0.194, 6.643, 11.842], [7.501, 3.714, 10.422], [6.748, 4.147, 11.786], [7.584, 7.617, 10.237], [7.172, 8.71, 6.293], [10.286, 6.308, 13.38], [3.961, 2.128, 11.029], [8.358, 9.813, 5.924], [4.127, 9.036, 5.799], [3.829, 6.07, 5.717], [2.122, 2.226, 5.417], [6.072, 7.494, 10.765], [5.281, 1.74, 10.136], [5.762, 9.239, 5.627], [9.767, 8.696, 9.034], [7.697, 1.458, 19.795], [5.468, 5.12, 16.31], [1.01, 10.119, 14.972], [4.093, 9.186, 22.333], [0.592, 5.305, 23.813], [2.34, 1.35, 23.436], [4.49, 8.148, 18.801], [7.589, 3.942, 22.343], [5.688, 5.183, 19.606], [2.342, 6.602, 23.441], [9.332, 5.352, 21.861], [7.594, 7.75, 23.868], [9.329, 0.102, 21.85], [0.591, 7.748, 23.864], [3.75, 1.295, 19.377], [0.591, 3.939, 22.338], [9.318, 9.603, 18.137], [0.77, 6.584, 19.829], [7.692, 9.452, 20.205], [5.844, 8.072, 22.052], [3.983, 6.511, 19.847], [2.34, 5.351, 21.858], [1.893, 6.214, 17.671], [0.514, 8.133, 18.418], [7.589, 2.497, 23.866], [7.591, 9.188, 22.333], [9.338, 2.826, 22.049], [9.516, 5.528, 19.795], [9.34, 8.072, 22.049], [0.59, 9.187, 22.334], [7.586, 0.055, 23.807], [0.627, 4.126, 20.249], [7.616, 8.478, 18.356], [0.482, 9.35, 20.209], [9.337, 1.352, 23.435], [5.84, 2.826, 22.052], [2.223, -0.047, 19.625], [5.843, 5.354, 21.859], [2.547, 8.597, 18.615], [9.639, 4.122, 18.359], [10.4, 0.542, 16.39], [6.796, 4.787, 17.717], [4.093, 0.052, 23.806], [2.343, 2.823, 22.046], [0.592, 2.495, 23.858], [9.404, 0.3, 19.758], [5.838, 0.103, 21.848], [4.092, 7.747, 23.863], [7.621, 4.423, 20.149], [2.342, 8.072, 22.049], [9.09, 7.089, 18.672], [5.843, 6.601, 23.446], [4.17, 9.529, 20.286], [7.792, 3.0, 18.404], [5.839, 1.348, 23.436], [4.195, 2.068, 16.784], [3.97, 4.006, 20.251], [0.583, 0.055, 23.806], [5.78, 0.605, 19.818], [0.563, 2.271, 15.893], [2.386, 5.31, 19.555], [2.11, 3.384, 18.335], [0.766, 7.615, 13.918], [9.606, 1.747, 18.168], [7.588, 5.305, 23.823], [9.34, 6.603, 23.445], [4.088, 2.495, 23.865], [4.091, 3.939, 22.34], [2.338, 0.1, 21.853], [5.836, 9.729, 18.384], [4.091, 5.305, 23.815], [1.193, 0.002, 17.894], [2.984, 6.615, 16.369], [8.666, 0.085, 15.463], [0.714, 1.47, 20.039], [8.723, 6.532, 13.708], [7.209, 2.191, 16.75], [1.762, 3.608, 14.78], [5.138, 4.596, 13.017], [1.339, 8.049, 12.084], [4.285, 4.598, 17.974], [5.755, 2.627, 19.02], [0.464, 2.841, 18.871], [6.302, 7.08, 19.138], [6.169, 6.065, 14.67], [4.618, 6.968, 17.004], [7.127, 7.194, 13.712], [7.152, 8.913, 13.873], [3.982, 2.833, 18.453], [5.992, 0.335, 15.175], [2.709, 8.074, 15.475], [5.726, 1.903, 15.901], [7.197, 8.619, 16.422], [0.263, 8.078, 16.446], [0.35, 4.998, 14.07]]}, "run_times": ["melt and quench of 2 cells with the learned potential PET-MAD, 64 runs (167 atoms): 2,115 to 6,260 s each on 4 vCPUs (AMD EPYC, Intel Xeon).", "r²SCAN relaxation in VASP, 127 runs (167 atoms): 898 to 16,058 s each on 16 vCPUs (AMD EPYC, Intel Xeon).", "HSE06 single point in VASP, 4 runs (167 atoms): 1,691 to 2,529 s each on 16 vCPUs (AMD EPYC).", "r²SCAN relaxation in VASP, with no result as it passed its time limit: 24,004 s on 16 vCPUs (AMD EPYC)."]}